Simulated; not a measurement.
{"formula": "CaLa2C", "space_group": "P-3m1", "property": "Bader charges", "method": {"name": "r²SCAN, with Bader's analysis of the density", "program": "our DFT code", "known_error": "In our tests on over 100 crystals, our DFT code's and VASP's mean charges of an element differed by 0.01 e in the median, and by about 0.3 e at most, in perchlorates, where our DFT code's match a calculation with all the electrons."}, "notes": ["A Bader charge is not an oxidation state: in a salt it's usually smaller, and in an alloy it also counts how the atoms share the space.", "Our own script averages the atoms' charges, and gives any maximum of the density on a bond between two like atoms of a non-metal or metalloid to those atoms.", "Electrons between the atoms, as in an electride, count as an atom's unless the density has a maximum there."], "caution": "Some of these results are doubtful; see the notes after them.", "structure": {"cell": {"a": 3.798, "c": 10.194}, "sites": [["Ca", "1a", 0, 0, 0], ["La", "2d", "1/3", "2/3", 0.3587], ["C", "1b", 0, 0, 0.5]], "relaxed_in": "r²SCAN", "starting_structure": "a calculated one from the Alexandria database"}, "values": {"mean_charges_e": {"Ca": null, "La": 1.1, "C": -2.05}, "mean_basin_volumes_Å3": {"Ca": 39.9, "La": 30.8, "C": 19.6}, "electrons_outside_the_atoms_per_formula_unit": null}, "ground_state": {"method": "r²SCAN", "program": "our DFT code", "energy_above_hull_meV_per_atom": 25, "magnetic_order": "none"}, "notes_on_the_results": {"notes": ["The density has maxima away from the nuclei, whose 0.32 electrons per formula unit belong to no atom.", "Some are so faint that a small change of the density could remove them. Ca has +0.17 e with them and about −0.15 without, so its charge is not settled.", "The basins leave out 5% of the cell, where the density is under 0.001 electrons per bohr³ or belongs to no atom."]}, "run_times": {"this_property": ["Our DFT code, r²SCAN single point with Bader charges (4 atoms, 1,944 k-points): 27 s on 4 vCPUs (AMD EPYC)."]}}